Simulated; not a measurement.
{"formula": "LiOsO3", "space_group": "R3c", "property": "lattice thermal conductivity", "of": {"temperature_K": 300}, "method": {"name": "the phonons' Boltzmann equation with three-phonon, four-phonon and isotope scattering but none by spins, and wave-like tunnelling between branches, on forces from r²SCAN", "program": "The DFT code, phono3py 4.13 and FourPhonon 1.3, with our own scripts for the force constants", "known_error": "In our test of r²SCAN near 300 K on 44 crystals that are bonded in three dimensions, it lay typically 13% above single crystals' measured values and 50% above polycrystals', and one in ten was off by a factor of 2. None of those was a metal or a magnet, or held hydrogen."}, "notes": ["The conductivity is a mean over directions, for the perfect lattice as it is at 0 K, whether or not that survives to this temperature.", "The force constants were fitted to the forces in 142 randomly displaced supercells, with Born charges found by perturbation theory with PBEsol+U, on the crystal as relaxed in that, with a U of 2.5 eV on Os.", "The forces are those of the antiferromagnetic state that was calculated, at 0 K. Heat that the spins carry is left out, and so is their scattering of phonons. That scattering would lower the lattice's part, above all where the spins are disordered. In our test at 300 K, MnF₂, MnO and MnTe, and NiO and Fe₂O₃ with a U, came out at 0.7 to 1.4 times their measured conductivities, but Cr₂O₃ at 3.4 times.", "The strongest bonds set the cubic forces' share, which says little of a loosely held atom.", "The carriers' medians are weighted by the heat that each mode carries, and that of the free path needn't be the product of the other two. These medians follow whichever modes still carry the heat, so more scattering can raise them.", "Branches are counted from the lowest at each wavevector.", "The phonons' mesh has 1,089 wavevectors, and a listed mode's share of the heat is that of all its equivalent wavevectors together. The modes nearest Γ also stand for the longer waves that the mesh misses, so their shares, and those of the lowest frequencies, depend on the mesh.", "Tunnelling between branches is in the conductivity, and is left out of the shares of the heat and of the medians.", "The crystal is taken as perfectly ordered, and any mixing of its elements on one kind of site, as in a solid solution, would usually lower the conductivity, and greatly if their masses differ widely.", "The heat capacity and the diffusivity too are the vibrations' alone.", "Wavevectors q are in the reciprocal axes of the conventional cell.", "The values leave out spin–orbit coupling.", "The remaining notes are on the crystal's structure and ground state.", "With spin–orbit coupling a gap in r²SCAN is usually too narrow, so it needn't be nearer the real one than the gap without.", "The magnetic orders were compared without spin–orbit coupling, which is strong on Os, and can change which is lowest.", "r²SCAN can choose the wrong magnetic order, or give one to a crystal that really has none."], "caution": "The crystal's structure or ground state is in some doubt; see the notes after the results.", "structure": {"cell": {"a": 5.043, "c": 13.32}, "sites": [["Li", "6a", 0, 0, 0], ["Os", "6a", 0, 0, 0.2147], ["O", "18b", 0.0393, 0.3379, 0.2949]], "relaxed_in": "r²SCAN", "starting_structure": "a calculated one from the Materials Project"}, "values": {"conductivity_W_per_m_K": 18, "conductivity_by_axis_W_per_m_K": {"a": 16, "b": 16, "c": 22}, "isotopically_pure_conductivity_W_per_m_K": 18, "conductivity_in_100_nm_grains_W_per_m_K": 10, "conductivity_by_axis_within_one_100_nm_grain_W_per_m_K": {"a": 9.2, "b": 9.2, "c": 12}, "frequency_below_which_heat_is_carried_in_100_nm_grains_cm-1": {"50%": 101, "90%": 292}, "percent_of_heat_by_the_lowest_three_branches_in_100_nm_grains": 81, "lattice_thermal_diffusivity_mm2_per_s": 5.8, "isochoric_heat_capacity_MJ_per_m3_K": 3.14, "heat_carriers": {"median_free_path_nm": 60, "median_speed_km_per_s": 3.4, "median_lifetime_ps": 18, "percent_of_heat_capacity_that_carries_half_the_heat": 1.2}, "frequency_below_which_heat_is_carried_cm-1": {"50%": 74, "90%": 163}, "percent_of_heat_by_frequency_cm-1": {"0 to 50": 28, "50 to 100": 39, "100 to 150": 22, "150 to 200": 4, "200 to 250": 1, "250 to 300": 1, "300 to 350": 1, "over 350": 4}, "percent_of_heat_by_branch": {"1": 35, "2": 33, "3": 20, "4": 1, "5": 2, "6": 1, "7 to 30": 7}, "modes_that_carry_the_most_heat": [{"branch": 1, "at": "q = (1/11, 0, 0)", "equivalent_wavevectors": 6, "frequency_cm-1": 25, "speed_km_per_s": 3.9, "lifetime_ps": 150, "percent_of_heat": 5.0}, {"branch": 3, "at": "q = (1/11, 0, 0)", "equivalent_wavevectors": 6, "frequency_cm-1": 42, "speed_km_per_s": 6.2, "lifetime_ps": 46, "percent_of_heat": 3.7}, {"branch": 2, "at": "q = (1/11, 0, 0)", "equivalent_wavevectors": 6, "frequency_cm-1": 26, "speed_km_per_s": 4.2, "lifetime_ps": 99, "percent_of_heat": 3.6}, {"branch": 2, "at": "q = (0, 1/11, 1/3)", "equivalent_wavevectors": 6, "frequency_cm-1": 34, "speed_km_per_s": 3.5, "lifetime_ps": 100, "percent_of_heat": 2.6}, {"branch": 2, "at": "q = (1/11, 1/11, 1/3)", "equivalent_wavevectors": 12, "frequency_cm-1": 50, "speed_km_per_s": 3.9, "lifetime_ps": 47, "percent_of_heat": 2.4}, {"branch": 3, "at": "q = (0, 0, 1/3)", "equivalent_wavevectors": 2, "frequency_cm-1": 48, "speed_km_per_s": 5.6, "lifetime_ps": 60, "percent_of_heat": 1.8}, {"branch": 3, "at": "q = (0, 1/11, 1/3)", "equivalent_wavevectors": 6, "frequency_cm-1": 71, "speed_km_per_s": 6.2, "lifetime_ps": 22, "percent_of_heat": 1.8}, {"branch": 3, "at": "q = (1/11, 0, 1/3)", "equivalent_wavevectors": 6, "frequency_cm-1": 64, "speed_km_per_s": 5.4, "lifetime_ps": 27, "percent_of_heat": 1.7}], "heat_capacity_weighted_anharmonic_linewidth_percent_of_frequency": 1.4, "cubic_forces_at_classical_thermal_displacements_percent_of_harmonic": 16, "four_phonon_percent_of_heat_carrying_phonons_scattering": 8, "tunnelling_percent_of_conductivity": 2}, "ground_state": {"method": "r²SCAN", "program": "dft", "energy_above_hull_meV_per_atom": 0, "magnetic_order": "antiferromagnetic"}, "notes_on_the_results": {"notes": ["The conductivity would be 9% higher without four-phonon scattering, and unchanged in the relaxation-time approximation.", "Our own correction for the longest sound waves, which phono3py's mesh samples poorly, gives 11% of the conductivity.", "The grains' walls are taken to scatter every phonon. The conductivity in grains includes 0.33 W/(m K) of tunnelling, which was calculated again with the walls' scattering added to the modes' widths. The values by axis within one grain include tunnelling.", "By the fitted force constants, the lowest optical mode at Γ is 178 cm⁻¹, moving the atoms mostly along c, with 52% of its kinetic energy on Os and 44% on Li; and the lowest mode of the waves that double the cell, at q = (0, 1/2, 1), is 86 cm⁻¹, with 86% of its kinetic energy on Os and 11% on O. A mode can be low because its atoms are heavy, so these shares needn't show which atom is held most loosely.", "A separate calculation of its harmonic spectrum, by frozen waves, found no imaginary mode at its own wavevectors.", "The remaining notes are on the crystal's structure and ground state.", "Without a U, the gap in r²SCAN of a compound with moments on an open d shell can be several times too narrow."]}, "run_times": {"this_property": ["Drawing of randomly displaced supercells: 1 s on 4 vCPUs (AMD EPYC).", "r²SCAN single point, 146 runs (spin-polarised): from 7 s (30 atoms, 18 k-points) to 49 s (50 atoms, 50 k-points) on 16 vCPUs, summing to 33 min.", "PBEsol+U single point, 3 runs (10 atoms, spin-polarised): from 8 s (98 k-points) to 19 s (432 k-points) on 4 vCPUs (AMD EPYC), summing to 45 s.", "PBEsol+U relaxation (10 atoms, 6×6×6 k-mesh, spin-polarised, 5 steps): 8 s on 16 vCPUs (AMD EPYC).", "PBEsol+U single point with band energies, 2 runs (10 atoms, 432 k-points, spin-polarised): 10 s (bands at 98 k-points) and 16 s (bands at 248 k-points) on 16 vCPUs (AMD EPYC).", "PBEsol+U single point with band energies (10 atoms, 432 k-points, bands at 60 k-points, spin-polarised): 19 s on 4 vCPUs (AMD EPYC).", "PBEsol+U DFPT permittivity and Born charges with their ground state (10 atoms, 6×6×6 k-mesh, further k-points of its own for the field's response, spin-polarised): 44 s on 16 vCPUs (AMD EPYC).", "phono3py and FourPhonon, phonon Boltzmann transport with three-phonon scattering and randomly sampled four-phonon processes, after a fit of force constants to given forces (10 atoms, 1,089 three-phonon q-points): 4.0 min on 16 vCPUs (Intel Xeon).", "Together these used 10 vCPU-hours."]}}